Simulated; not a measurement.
{"property": "adsorption energy beyond DFT", "adsorbate": "Cl", "adsorbate_name": "chlorine atom", "adsorbate_formula": "Cl", "surface": "bare C54-TiSi₂(001)", "series": ["Adsorption of single atoms on bare C54-TiSi₂(001), changing the element", "Adsorption of Cl on bare silicides and aluminides, changing the compound"], "definition": "The energy of the slab with one adsorbate, less those of the relaxed clean slab and the free adsorbate, so that a negative one means binding. It has no zero-point, thermal or spin–orbit term.", "slab": "The slab was cut from the bulk crystal, with 4 atomic layers. The lowest 2 are held at the bulk's places. Its cell has 32 Ti and 64 Si, and one adsorbate on one side, which is 0.64 per nm².", "structures": "A value beyond DFT is from single points on r²SCAN+rVV10's lattice and structures, and not at its own minimum. The structure with the adsorbate is the lowest found in which it stays whole, from poses that learned potentials proposed. It is bonded to 2 Ti of the surface. Within the slab 3 Si–Ti and 1 Si–Si bonds opened and 2 Si–Ti and 2 Si–Si bonds formed.", "methods": {"RPA": "Exact exchange and the RPA's correlation on PBEsol's orbitals, with PAW, cutoffs of 570 eV for the orbitals and 200 eV for the response, and the DFT code's own corrections for that cutoff and for the mesh. It takes the whole slab, without spin, in a cell 22 Å high, with a shifted 2×2 mesh, and the free adsorbate in a box, spin-polarised, with 1 unpaired electron. The slab has Fermi–Dirac smearing of 0.1 eV.", "the functionals": "Plane-wave PAW DFT, with a dipole correction and Gaussian smearing of 0.2 eV, extrapolated to none. r²SCAN+rVV10 relaxed the slabs at a cutoff of 570 eV with a shifted 2×2 mesh, and their energies are single points with a Γ-centred 3×3 mesh. rev-vdW-DF2, vdW-DF2, optB88-vdW and RPBE each relaxed the lowest structure and its references again, with no search of its own (so a looser form may be lower in it) and with the slab scaled to its own lattice, at 510 eV (570 for vdW-DF2 and optB88-vdW). The free adsorbate is in a box, at Γ with 0.01 eV of smearing. The DFT code's cutoffs are the middle of a smooth edge, and its single points have its search for lower electronic states. The slab's runs have no spin, and that with the adsorbate was tested for a magnetic state."}, "known_errors": {"beyond DFT": "This sort of face and adsorbate is unchecked against measurements. In tests of convergence alone, a finer mesh or a higher response cutoff moved the RPA by 0.01 eV (1%) on average.", "the functionals": "This sort of face wasn't checked against measurements. On others r²SCAN+rVV10 mostly bound small adsorbates too strongly, with mean errors of 23% for atoms, radicals and CO on bare metals, 31% for other molecules there and 41% on bare conducting compounds. Against the RPA on its own structures, on Cu, Ru, Mo and TiN, r²SCAN+rVV10 bound molecules more strongly by 0.42 eV on average (44%, in 38 cases), and atoms and radicals by 0.45 eV (12%, in 17). rev-vdW-DF2 did so by 21% and 13%. In 70 random cases, two searches that were at least as thorough as this one differed by over 0.05 eV in five (by up to 1.2 eV, or about 50%), and in a sixth only one of them found a minimum with the molecule whole. So a lower structure is missed in a few per cent or more. In 25 cases, 1.3 to 2 times the area moved the energy by 0.02 eV on average (1%), and 0.19 at most. On ten metallic faces two more held layers moved CO's and O's energies by 0.06 eV on average (2%), and by 0.13 at most."}, "notes": ["This four-layer slab takes a slight (2×1) distortion, which is calculated and not a measured one.", "Relaxed again without the adsorbate, the slab ended 0.41 eV below its first form in r²SCAN+rVV10, and the energies count from that lower one. The search was then made again on the lowered slab, and its counts are of that second one.", "The energies here count from a higher, metastable form."], "doubts": ["Some of these results are doubtful; see the notes after them."], "adsorption_energy_eV": {"RPA": -3.83, "r²SCAN+rVV10": -4.22, "rev-vdW-DF2": -4.25, "optB88-vdW": -4.27, "RPBE": -3.74}, "agreement": "All the methods agree on the sign.", "structure": {"about": "In Å, from the slab's nearest atom, with z along the outward normal.", "cell_ang": [[12.547, 0.0, 0.0], [-1.763, 12.492, 0.0], [0.0, 0.0, 23.0]], "adsorbate": ["Cl 0.74 1.46 1.85"], "nearest_atoms_of_the_slab": ["Ti 0.00 0.00 0.00", "Ti 2.11 2.39 -0.09", "Si -0.70 3.03 -0.33", "Si 2.69 -0.10 -0.29", "Si 1.32 5.01 -0.12", "Ti 0.14 1.70 -2.29", "Si -0.72 -2.42 0.80", "Ti 1.68 -2.38 -0.15", "Si 4.75 1.80 -0.18", "Si -2.45 -1.16 -0.17", "Ti 4.57 3.27 -2.30", "Si 5.05 5.42 1.55", "Ti 3.70 -1.44 -2.25"]}, "notes_on_the_results": {"doubts": ["The clean slab wasn't at its lowest form, and may have lower ones still."]}, "run_times": ["the RPA on PBEsol's orbitals, in the DFT code, 2 runs (96 to 97 atoms): 409 to 421 s each on one H200.", "the RPA on PBEsol's orbitals, for the free adsorbate, in the DFT code (1 atoms): 16 s on one H200."]}